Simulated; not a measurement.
{"material": "amorphous SiO₂/largely crystalline HfO₂ with an oxide layer of 75% Ba and 25% Eu", "family": "dipole layers between amorphous silica and largely crystalline hafnia", "design": {"dopant": "Eu", "codopant": "Ba", "share": 75}, "added_cations_1e14_per_cm2": {"Ba": 5.44, "Eu": 1.81}, "method": "Learned potentials made this structure. NEP89 quenched the two films, and PET-MAD relaxed them, and then, with every mass set to 25 u, melted the middle of the stack at 5000 K, held it at 3200 K for 4.5 ps, cooled it to 1400 K in 9 ps and then to 100 K, and relaxed it. r²SCAN in VASP at 420 eV (PAW, Γ point, dipole correction) then relaxed it for up to 12 steps, towards 0.12 eV/Å. Atoms tagged 0 stayed where the potentials put them, and those tagged 2 moved as one body. A threshold shift is the vacuum step of a blank, which is the same stack with a layer of HfO₂, less this stack's. The learned potential is poor for open 4f shells, so it melted Y in place of Eu, and only the DFT relaxation tells the two apart. There Eu is trivalent, with its 4f electrons held in the core, so their levels are left out of the gap. Our DFT code has no PAW file of Eu, Gd or Yb with 4f in the core, so VASP calculated these cells. The undoped ones are our DFT code's.", "check_against_measurements": "This method missed its check: for six elements, differences between mean shifts were 0.32 V off, where 0.25 was allowed and predicting no change gives 0.44. That supports a large change's direction, and not its size. The other quantities are unchecked. No measured shift was compared for Ba. No measured shift was compared for Eu.", "limits": "There is no silicon channel, gate metal or fixed charge, and the layer was put at the interface by hand. The potentials have no explicit long-range electrostatics. PET-MAD's energies favour large dipoles more than r²SCAN's do, so it probably exaggerates differences between layers. The slab's free faces can set its gap. The melt's height is fixed by an assumed volume for each oxide, which the added thickness mostly repeats.", "note": "This is one small glass. Its step scatters from glass to glass by 0.6 to 1.2 V, depending on the layer, so only the mean of many is a prediction. A state's shares are of its weight inside VASP's PAW spheres, and another division would give other shares.", "zero_of_the_shifts": "The blank only adds HfO₂ to HfO₂, which should shift nothing, yet its vacuum step lies 0.26 ± 0.05 V from that of the stack with no layer, for an unknown cause. So the zero of these shifts is unsure by about that much, and those from the blank were mostly more negative than the measured ones.", "threshold_shift_of_all_cells_V": {"mean": -1.198, "standard_error": 0.086, "cells": 127, "mean_from_the_stack_with_no_layer": -0.934}, "r2SCAN": {"vacuum_step_hafnia_less_silica_eV": 1.947, "slab_gap_eV": 2.166, "highest_filled_state_shares": {"O": 0.93, "Si": 0.0, "Hf": 0.04, "Ba": 0.02, "Eu": 0.01}, "lowest_empty_state_shares": {"O": 0.56, "Si": 0.44, "Hf": 0.0, "Ba": 0.0, "Eu": 0.0}, "threshold_shift_V": -3.95, "largest_force_left_eV_per_angstrom": 0.048, "dopants": {"Ba": {"effective_coordination_number": 5.48, "oxygen_bond_angstrom": 2.7, "share_of_its_oxygens_on_Si": 0.52, "share_of_its_oxygens_on_Hf": 0.52}, "Eu": {"effective_coordination_number": 6.5, "oxygen_bond_angstrom": 2.324, "share_of_its_oxygens_on_Si": 0.0, "share_of_its_oxygens_on_Hf": 1.0}}, "Si_O_Si_bridges": 43, "oxygens_on_one_Si": 9, "O_O_bonds": 0}, "structure_from_the_learned_potentials": {"cell_angstrom": [10.5, 10.5, 30.0], "elements": "O O Si O Si Si Si O O O O Si O O O O O O O Si O Si O Si O Si Si O O Si O Si O O O O O Si O O Si O Si Si O O Si O O O O Si Si O O O Si O Si O O O O O O O O Si O Si Si O Hf O O Hf O Hf O O Hf O Hf O O O O O Hf Hf O O Hf O O O O Hf O O Hf O O O O O O O Hf Hf O O O O Hf O Hf O Hf Hf O O Hf Hf Hf O O Hf O O Hf O Hf O O O O Hf O Hf O O O O Ba Ba O Ba O Ba O O O Eu Ba Eu O O Ba O O", "tags": "01110001101101101001010101101101101111000100010111111011000110001001110122111111122221211221121121211211112212212122222112221121222221112211212111111111111111111", "positions_angstrom": [[1.367, 3.552, 9.119], [0.628, 3.567, 11.642], [6.108, 3.911, 10.249], [1.182, 1.525, 21.178], [2.68, 0.043, 7.324], [1.785, 3.06, 7.623], [7.221, 2.867, 6.008], [5.868, 9.402, 12.247], [9.304, 9.786, 11.06], [1.906, 1.447, 7.556], [0.668, 5.569, 15.868], [4.507, 8.538, 12.311], [5.672, 4.278, 8.711], [1.1, 9.252, 14.714], [5.013, 7.194, 13.078], [3.459, 10.0, 8.67], [1.799, 0.96, 13.467], [0.466, 3.497, 6.698], [2.461, 7.602, 8.65], [2.484, 2.116, 14.369], [6.526, 1.433, 5.606], [1.868, 9.8, 13.434], [8.234, 2.994, 7.36], [8.163, 0.023, 10.215], [9.153, 5.465, 6.63], [5.843, 7.216, 14.603], [0.224, 4.292, 14.987], [6.089, 9.77, 6.84], [8.913, 1.09, 9.171], [6.267, 0.448, 12.521], [8.081, 5.749, 8.948], [0.374, 10.104, 10.768], [2.874, 2.358, 10.883], [5.876, 3.805, 6.221], [9.256, 3.678, 9.679], [1.174, 9.485, 11.994], [7.078, 8.236, 14.72], [1.333, 2.667, 10.538], [10.291, 7.312, 7.943], [7.688, 7.738, 7.418], [4.943, 3.433, 7.531], [1.56, 3.429, 14.538], [8.811, 6.591, 7.751], [9.366, 3.856, 6.478], [3.839, 0.305, 6.176], [3.878, 8.347, 10.812], [5.399, 0.698, 6.573], [4.943, 3.763, 11.319], [9.779, 5.778, 11.178], [4.603, 7.711, 15.598], [3.41, 9.289, 13.265], [0.402, 5.096, 12.24], [8.653, 5.084, 10.314], [5.242, 8.067, 8.63], [7.218, 4.804, 11.014], [3.69, 2.815, 13.447], [3.756, 8.474, 9.202], [8.5, 3.417, 5.088], [6.584, 8.789, 8.008], [4.956, 1.195, 11.911], [1.739, 5.866, 12.456], [1.533, 9.385, 7.027], [3.312, 3.668, 7.321], [7.314, 9.8, 9.057], [10.025, 4.846, 13.604], [0.505, 9.265, 9.42], [5.182, 1.82, 7.763], [8.322, 2.539, 9.101], [6.888, 2.551, 9.769], [4.084, 2.509, 11.905], [1.046, 8.33, 8.206], [0.668, 1.182, 10.498], [8.29, 9.632, 23.378], [4.792, 0.568, 24.905], [10.226, 1.331, 19.048], [9.985, 7.882, 20.664], [3.199, 6.494, 18.866], [4.851, 5.441, 19.518], [8.084, 1.597, 20.416], [4.859, 9.396, 21.156], [9.905, 2.543, 20.854], [10.037, 5.5, 23.096], [1.285, 4.381, 23.382], [3.04, 0.244, 23.093], [3.038, 5.492, 23.087], [8.306, 9.348, 21.022], [10.04, 0.249, 23.085], [4.962, 6.791, 20.952], [3.212, 2.663, 17.474], [6.54, 6.968, 24.478], [1.288, 0.566, 24.906], [9.888, 3.927, 19.443], [9.704, 2.962, 17.601], [1.285, 3.008, 24.856], [4.87, 1.612, 20.8], [6.581, 6.638, 18.999], [4.784, 3.01, 24.86], [6.59, 8.117, 20.646], [3.037, 2.966, 22.9], [6.448, 9.701, 19.064], [6.522, 2.815, 20.835], [8.287, 5.82, 24.912], [8.472, 9.424, 17.075], [8.437, 4.579, 17.516], [2.956, 9.444, 19.011], [1.246, 9.354, 21.271], [10.038, 8.223, 22.899], [6.538, 8.221, 22.895], [4.624, 0.174, 19.434], [10.039, 6.97, 24.484], [4.789, 5.818, 24.901], [6.438, 4.035, 19.262], [10.04, 2.973, 22.898], [4.147, 4.095, 16.602], [3.04, 6.965, 24.474], [3.039, 8.218, 22.891], [10.04, 1.716, 24.48], [6.54, 0.249, 23.088], [6.54, 1.714, 24.483], [2.977, 2.765, 20.845], [8.292, 1.512, 17.369], [8.29, 0.567, 24.906], [1.289, 9.632, 23.377], [3.039, 1.715, 24.484], [8.21, 5.348, 19.488], [4.752, 4.145, 21.274], [8.288, 8.262, 24.851], [1.26, 0.094, 19.727], [4.788, 8.26, 24.849], [8.291, 3.008, 24.853], [4.788, 4.377, 23.381], [6.54, 5.496, 23.09], [8.289, 4.384, 23.383], [6.729, 0.849, 13.99], [9.806, 6.558, 18.957], [8.228, 6.812, 20.979], [1.291, 8.26, 24.85], [4.79, 9.631, 23.377], [2.984, 1.511, 15.748], [8.492, 10.439, 18.769], [1.291, 5.819, 24.907], [1.371, 4.05, 21.196], [6.534, 2.97, 22.902], [8.224, 4.075, 21.279], [5.885, 9.991, 16.172], [6.525, 3.46, 16.094], [10.249, 9.29, 19.135], [3.391, 5.413, 14.325], [1.235, 3.257, 17.59], [9.226, 0.213, 14.979], [2.793, 1.411, 19.263], [4.909, 1.354, 17.807], [6.265, 5.699, 14.902], [1.283, 5.212, 19.266], [2.349, 7.96, 16.743], [3.036, 7.885, 20.706], [3.308, 3.938, 19.23], [1.153, 6.778, 20.793], [8.737, 6.894, 16.304], [9.725, 3.133, 15.558], [7.41, 0.761, 11.408]]}, "structure_after_r2SCAN": {"cell_angstrom": [10.5, 10.5, 30.0], "elements": "O O Si O Si Si Si O O O O Si O O O O O O O Si O Si O Si O Si Si O O Si O Si O O O O O Si O O Si O Si Si O O Si O O O O Si Si O O O Si O Si O O O O O O O O Si O Si Si O Hf O O Hf O Hf O O Hf O Hf O O O O O Hf Hf O O Hf O O O O Hf O O Hf O O O O O O O Hf Hf O O O O Hf O Hf O Hf Hf O O Hf Hf Hf O O Hf O O Hf O Hf O O O O Hf O Hf O O O O Ba Ba O Ba O Ba O O O Eu Ba Eu O O Ba O O", "tags": "01110001101101101001010101101101101111000100010111111011000110001001110122111111122221211221121121211211112212212122222112221121222221112211212111111111111111111", "positions_angstrom": [[1.367, 3.552, 9.119], [0.585, 3.598, 11.628], [6.064, 3.936, 10.276], [0.834, 1.595, 21.118], [2.68, 0.043, 7.324], [1.785, 3.06, 7.623], [7.221, 2.867, 6.008], [5.776, 9.435, 12.198], [9.281, 9.785, 11.033], [1.906, 1.447, 7.556], [0.41, 5.533, 15.917], [4.412, 8.576, 12.32], [5.672, 4.278, 8.711], [0.994, 9.324, 14.677], [4.851, 7.216, 13.068], [3.459, 10.0, 8.67], [1.703, 1.025, 13.374], [0.466, 3.497, 6.698], [2.461, 7.602, 8.65], [2.324, 2.165, 14.345], [6.526, 1.433, 5.606], [1.787, 9.871, 13.416], [8.234, 2.994, 7.36], [8.124, 0.032, 10.234], [9.153, 5.465, 6.63], [5.641, 7.243, 14.61], [0.007, 4.274, 14.992], [6.089, 9.77, 6.84], [8.86, 1.104, 9.177], [6.201, 0.459, 12.538], [8.081, 5.749, 8.948], [0.349, 10.121, 10.756], [2.843, 2.362, 10.884], [5.876, 3.805, 6.221], [9.226, 3.694, 9.69], [1.149, 9.496, 11.963], [6.875, 8.26, 14.686], [1.303, 2.681, 10.551], [10.291, 7.312, 7.943], [7.688, 7.738, 7.418], [4.943, 3.433, 7.531], [1.352, 3.436, 14.516], [8.811, 6.591, 7.751], [9.366, 3.856, 6.478], [3.839, 0.305, 6.176], [3.826, 8.364, 10.8], [5.399, 0.698, 6.573], [4.876, 3.813, 11.314], [9.759, 5.816, 11.158], [4.395, 7.774, 15.574], [3.343, 9.398, 13.239], [0.349, 5.124, 12.253], [8.627, 5.104, 10.334], [5.242, 8.067, 8.63], [7.187, 4.829, 11.019], [3.549, 2.9, 13.459], [3.756, 8.474, 9.202], [8.5, 3.417, 5.088], [6.584, 8.789, 8.008], [4.931, 1.289, 11.961], [1.673, 5.914, 12.456], [1.533, 9.385, 7.027], [3.312, 3.668, 7.321], [7.314, 9.8, 9.057], [9.912, 4.865, 13.566], [0.505, 9.265, 9.42], [5.182, 1.82, 7.763], [8.282, 2.555, 9.145], [6.846, 2.569, 9.805], [4.017, 2.574, 11.946], [1.046, 8.33, 8.206], [0.622, 1.202, 10.463], [7.932, 9.702, 23.3], [4.434, 0.638, 24.827], [9.864, 1.377, 19.021], [9.629, 7.946, 20.599], [2.915, 6.534, 18.759], [4.535, 5.474, 19.46], [7.733, 1.669, 20.363], [4.526, 9.465, 21.089], [9.567, 2.614, 20.802], [9.679, 5.57, 23.018], [0.927, 4.451, 23.304], [2.682, 0.314, 23.016], [2.68, 5.561, 23.009], [7.968, 9.413, 20.89], [9.682, 0.319, 23.008], [4.658, 6.836, 20.877], [2.91, 2.661, 17.468], [6.182, 7.037, 24.4], [0.93, 0.636, 24.828], [9.532, 3.969, 19.366], [9.376, 2.98, 17.561], [0.927, 3.078, 24.778], [4.543, 1.692, 20.736], [6.249, 6.68, 18.933], [4.426, 3.08, 24.782], [6.244, 8.153, 20.583], [2.679, 3.036, 22.822], [6.101, 9.758, 19.007], [6.183, 2.882, 20.782], [7.929, 5.89, 24.834], [8.157, 9.474, 17.077], [8.13, 4.609, 17.443], [2.615, 9.526, 18.936], [0.875, 9.419, 21.207], [9.68, 8.293, 22.821], [6.18, 8.291, 22.817], [4.295, 0.23, 19.416], [9.681, 7.04, 24.406], [4.431, 5.888, 24.823], [6.103, 4.082, 19.184], [9.682, 3.043, 22.82], [3.82, 4.096, 16.571], [2.682, 7.035, 24.397], [2.681, 8.287, 22.813], [9.682, 1.786, 24.402], [6.182, 0.318, 23.01], [6.182, 1.784, 24.406], [2.631, 2.836, 20.793], [7.967, 1.552, 17.321], [7.932, 0.636, 24.828], [0.931, 9.701, 23.299], [2.681, 1.784, 24.406], [7.864, 5.404, 19.428], [4.405, 4.211, 21.199], [7.93, 8.332, 24.774], [0.914, 0.169, 19.69], [4.43, 8.329, 24.771], [7.933, 3.078, 24.776], [4.43, 4.446, 23.303], [6.182, 5.566, 23.012], [7.931, 4.453, 23.306], [6.653, 0.849, 14.004], [9.417, 6.634, 18.879], [7.878, 6.876, 20.912], [0.933, 8.33, 24.772], [4.432, 9.7, 23.3], [2.779, 1.508, 15.712], [8.168, 10.476, 18.787], [0.933, 5.889, 24.83], [1.021, 4.103, 21.108], [6.176, 3.039, 22.825], [7.875, 4.146, 21.202], [5.681, 10.036, 16.207], [6.219, 3.448, 16.142], [9.933, 9.349, 19.08], [3.177, 5.484, 14.48], [0.909, 3.136, 17.496], [9.044, 0.272, 15.066], [2.471, 1.461, 19.244], [4.598, 1.398, 17.781], [6.003, 5.714, 14.922], [0.934, 5.278, 19.124], [2.171, 8.095, 16.765], [2.693, 7.926, 20.635], [2.987, 3.97, 19.152], [0.768, 6.826, 20.694], [8.498, 6.926, 16.291], [9.459, 3.131, 15.498], [7.361, 0.757, 11.422]]}, "run_times": ["melt and quench of 2 cells with the learned potential PET-MAD, 64 runs (161 atoms): 1,944 to 5,264 s each on 4 vCPUs (AMD EPYC, Intel Xeon).", "r²SCAN relaxation in VASP, 128 runs (161 atoms): 1,142 to 6,429 s each on 16 vCPUs (AMD EPYC, Intel Xeon).", "HSE06 single point in VASP, 4 runs (161 atoms): 1,401 to 2,580 s each on 16 vCPUs (AMD EPYC)."]}